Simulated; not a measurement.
{"formula": "Ca5Se4S", "space_group": "Immm", "property": "phonon spectrum", "method": {"name": "harmonic phonons by finite displacements in r²SCAN+rVV10", "program": "The DFT code for the forces and phonopy 4.13 for the interpolation, with our own scripts for the force constants and sums", "known_error": "In our tests of r²SCAN on insulators without moments, the highest optical frequency at Γ, without any longitudinal shift, was typically 1.3% from the measured one (91 crystals) and the entropy at 298 K 1.2% (62), with nine in ten within about 6 and 4%, but one soft polar mode was 30% too low."}, "notes": ["The force constants are from frozen waves at 5 distinct wavevectors, on a superlattice that is at least 8 Å across.", "The LO–TO splitting is from Born charges and ε∞ found by perturbation theory with r²SCAN.", "The optical frequencies at Γ are without the shift of the longitudinal modes.", "On a superlattice under 10 Å across the displacements may be off by 5% or more, since it has few of the long waves on which they rest.", "The sums over the modes are given whether or not the crystal survives to each temperature, and leave out anharmonicity and thermal expansion.", "An instability between the calculated wavevectors could be missed, as could a weak one to a uniform strain.", "The Debye temperature is that of a Debye spectrum with the same mean frequency, and can lie far from the usual one, which rests on the sound waves.", "The dispersion's lines are in the reciprocal axes of the conventional cell, and run from Γ up to the wave that doubles the primitive cell. A point with * is interpolated, which is least sure for the lowest branches, and can make a real mode imaginary. At ζ = 0 the longitudinal modes have their shift for that direction. On a superlattice under 10 Å across, a low mode with * can be off by half or more, as one was in our test of HfVGe.", "Wavevectors q are in the reciprocal axes of the conventional cell.", "The remaining notes are on the crystal's structure and ground state.", "The gap in r²SCAN+rVV10 is typically 20 to 30% too narrow, by our tests."], "values": {"has_imaginary_modes": false, "highest_frequency_cm-1": 302, "optical_frequencies_at_gamma_cm-1": [83, 88, 99, 105, 110, 120, 124, 125, 126, 139, 142, 159, 161, 175, 184, 197, 197, 198, 198, 203, 206, 209, 211, 214, 219, 245, 272], "highest_longitudinal_frequency_at_gamma_cm-1": 302, "frequencies_at_zone_boundary_cm-1": {"q = (0, 0, 1)": [44, 48, 58, 62, 80, 82, 90, 95, 109, 117, 126, 142, 143, 157, 157, 171, 179, 181, 197, 197, 199, 204, 208, 208, 212, 214, 221, 223, 265, 301], "q = (0, 1/2, 1/2)": [71, 76, 76, 83, 101, 112, 114, 126, 133, 138, 139, 147, 149, 153, 157, 166, 171, 177, 179, 181, 188, 188, 198, 213, 214, 231, 256, 257, 266, 269], "q = (1/2, 0, 1/2)": [88, 90, 90, 93, 97, 101, 110, 123, 124, 128, 135, 138, 146, 163, 166, 176, 184, 190, 193, 202, 202, 204, 206, 206, 206, 212, 219, 221, 226, 255], "q = (1/2, 1/2, 0)": [114, 115, 119, 119, 122, 124, 128, 131, 138, 144, 146, 148, 152, 160, 160, 171, 172, 180, 184, 185, 190, 199, 203, 206, 212, 220, 238, 240, 243, 266]}, "dispersion_cm-1": {"(ζ, 0, 0)": {"ζ = 0": [0, 0, 0, 83, 88, 99, 105, 110, 120, 124, 125, 127, 139, 142, 159, 161, 181, 184, 197, 198, 198, 203, 203, 206, 209, 211, 219, 245, 272, 291], "ζ = 1/2*": [88, 90, 93, 93, 95, 97, 118, 118, 123, 128, 136, 138, 149, 157, 170, 176, 182, 191, 193, 202, 202, 204, 205, 206, 206, 215, 218, 220, 225, 255], "ζ = 1": [44, 48, 58, 62, 80, 82, 90, 95, 109, 117, 126, 142, 143, 157, 157, 171, 179, 181, 197, 197, 199, 204, 208, 208, 212, 214, 221, 223, 265, 301]}, "(0, ζ, 0)": {"ζ = 0": [0, 0, 0, 83, 88, 99, 105, 110, 120, 124, 125, 126, 139, 146, 159, 161, 175, 184, 197, 198, 198, 203, 206, 208, 211, 214, 219, 245, 272, 287], "ζ = 1/2*": [68, 68, 84, 93, 98, 105, 119, 128, 132, 134, 138, 145, 150, 156, 160, 162, 174, 176, 177, 183, 185, 189, 198, 214, 215, 228, 255, 258, 267, 268], "ζ = 1": [44, 48, 58, 62, 80, 82, 90, 95, 109, 117, 126, 142, 143, 157, 157, 171, 179, 181, 197, 197, 199, 204, 208, 208, 212, 214, 221, 223, 265, 301]}, "(0, 0, ζ)": {"ζ = 0": [0, 0, 0, 83, 88, 99, 105, 110, 120, 124, 125, 126, 139, 142, 161, 162, 175, 184, 197, 197, 198, 203, 206, 209, 211, 214, 218, 245, 257, 302], "ζ = 1/2*": [23, 31, 42, 67, 87, 94, 100, 101, 117, 119, 122, 137, 142, 148, 157, 172, 176, 181, 197, 197, 198, 204, 205, 208, 211, 214, 219, 235, 262, 301], "ζ = 1": [44, 48, 58, 62, 80, 82, 90, 95, 109, 117, 126, 142, 143, 157, 157, 171, 179, 181, 197, 197, 199, 204, 208, 208, 212, 214, 221, 223, 265, 301]}}, "density_of_states": {"bin_width_cm-1": 20, "percent_of_modes": [0, 0, 1, 3, 8, 12, 13, 10, 10, 16, 13, 6, 4, 3, 1]}, "mean_frequency_cm-1": 164, "mean_frequency_by_element_cm-1": {"Ca": 181, "Se": 133, "S": 202}, "debye_temperature_of_the_mean_frequency_K": 315, "widest_gap_cm-1": 0, "zero_point_energy_meV_per_atom": 30.5, "vibrational_free_energy_meV_per_atom": {"50 K": 30, "100 K": 27, "200 K": 9, "298 K": -20, "600 K": -153, "1000 K": -388}, "vibrational_entropy_J_per_K_mol_atoms": {"50 K": 2.6, "100 K": 10.4, "200 K": 23.8, "298 K": 33.0, "600 K": 49.9, "1000 K": 62.5}, "isochoric_heat_capacity_J_per_K_mol_atoms": {"50 K": 6.5, "100 K": 16.0, "200 K": 22.0, "298 K": 23.6, "600 K": 24.6, "1000 K": 24.8}, "isochoric_specific_heat_at_298_K_J_per_g_K": 0.43, "mean_on_site_force_constant_N_per_m": {"Ca": 83, "Se": 91, "S": 81}, "rms_displacement_along_one_axis_at_298_K_Å": {"Ca": 0.093, "Se": 0.087, "S": 0.09}, "rms_displacement_along_one_axis_at_0_K_Å": {"Ca": 0.051, "Se": 0.042, "S": 0.053}, "rms_displacement_by_axis_at_298_K_Å": {"Ca": {"a": 0.092, "b": 0.094, "c": 0.093}, "Se": {"a": 0.088, "b": 0.086, "c": 0.088}, "S": {"a": 0.088, "b": 0.093, "c": 0.089}}}, "structure": {"cell": {"a": 4.141, "b": 5.866, "c": 20.731}, "sites": [["Ca", "2a", 0, 0, 0], ["Ca", "4i", 0, 0, 0.2008], ["Ca", "4i", 0, 0, 0.4041], ["Se", "4j", 0.5, 0, 0.0995], ["Se", "4j", 0.5, 0, 0.3017], ["S", "2d", 0.5, 0, 0.5]], "relaxed_in": "r²SCAN+rVV10", "starting_structure": "a calculated one from the Alexandria database"}, "ground_state": {"method": "r²SCAN+rVV10", "program": "dft", "energy_above_hull_meV_per_atom": 6, "magnetic_order": "none"}, "notes_on_the_results": {"notes": ["The zone's boundary is listed only where a wave doubles the cell. The softest mode there has 68% of its kinetic energy on Se and 32% on Ca, and moves the atoms mostly along b.", "The spectrum has no gap wider than 6 cm⁻¹."]}, "run_times": {"this_property": ["r²SCAN+rVV10 single point (10 atoms, 120 k-points): 24 s on 4 vCPUs (AMD EPYC).", "r²SCAN+rVV10 single point, 48 runs: from 11 s (10 atoms, 120 k-points) to 31 s (20 atoms, 60 k-points) on 16 vCPUs (AMD EPYC), summing to 15 min.", "r²SCAN DFPT permittivity and Born charges with their ground state (10 atoms, 64 k-points, further k-points of its own for the field's response): 25 s on 16 vCPUs (AMD EPYC).", "phonopy, phonon spectrum and thermal properties from given force constants (10 atoms): 3 s on 4 vCPUs (AMD EPYC).", "phonopy, phonon density of states from given force constants (10 atoms): 2 s on 4 vCPUs (AMD EPYC).", "phonopy, phonon dispersion from given force constants (10 atoms): 2 s on 4 vCPUs (AMD EPYC).", "Together these used 4.1 vCPU-hours."]}}